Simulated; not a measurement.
{"formula": "NiPt6Sb", "space_group": "Fmmm", "property": "magnetic ground state among collinear orders", "method": {"name": "r²SCAN", "program": "dft", "known_error": "On metals of V to Ni other than oxides and halides in our tests, it told rightly whether a magnet has a net moment or is an antiferromagnet in 82 of 96, made strong magnets' net moments 14% too large on average, and gave moments to 13 of 22 that have no magnetic order. Its competing phases and elements may have used any of our builds. Put on one zero, their energies agreed within 0.13 meV per atom in nine of ten, but about one magnetic run in fifty ended in another state."}, "notes": ["The moments are spins alone, and a site's is that within a sphere whose radius is about 0.4 of its atom's shortest bond.", "A label such as Pt1 counts that element's sites, in the structure's order.", "The values with spin–orbit coupling rest on a further run, with no atom moved and the spins started along c. All the others leave it out.", "Moments that are too large can reverse the polarisation's sign, as they do in iron.", "In our tests r²SCAN made most magnetic metals' net moments too large, a few by over half. A weak moment can be several times too large, and even a large one may not be real."], "caution": "Some of these results are doubtful; see the notes after them.", "values": {"magnetic_order": "ferromagnetic", "kind_of_order_is_decided_in_this_method": false, "net_moment_μB_per_formula_unit": 1.26, "magnetisation_T": 0.12, "site_moments_μB": {"Ni": 0.79, "Pt1": 0.07, "Pt2": 0.1}, "spin_polarisation_at_fermi_level_percent": -42, "with_spin_orbit": {"sizes_of_spin_moments_μB": {"Ni": 0.69}, "net_spin_moment_μB_per_formula_unit": 1.03}, "without_it_on_the_same_k_points": {"sizes_of_spin_moments_μB": {"Ni": 0.8}, "net_spin_moment_μB_per_formula_unit": 1.32}, "list_of_orders": [{"order": "spins opposed in half of the Ni–Ni pairs at 4.73 Å and all at 6.95 Å", "energy_meV_per_magnetic_atom": -0.4}, {"order": "parallel spins", "energy_meV_per_magnetic_atom": 0}, {"order": "spins opposed in all of the Ni–Ni pairs at 4.73 Å and all at 6.95 Å", "energy_meV_per_magnetic_atom": 5.5}, {"order": "spins opposed in half of the Ni–Ni pairs at 4.73 Å and half at 6.95 Å", "energy_meV_per_magnetic_atom": 16.6}]}, "structure": {"cell": {"a": 5.541, "b": 7.664, "c": 11.595}, "sites": [["Ni", "4a", 0, 0, 0], ["Pt", "8i", 0, 0, 0.2437], ["Pt", "16j", 0.25, 0.25, 0.122], ["Sb", "4b", 0, 0, 0.5]], "relaxed_in": "r²SCAN", "starting_structure": "a calculated one from the Alexandria database"}, "ground_state": {"method": "r²SCAN", "program": "dft", "energy_above_hull_meV_per_atom": 81}, "notes_on_the_results": {"notes": ["By their coarse meshes of k-points, the list's energies can be several meV off.", "The polarisation is averaged over about 0.1 eV, and is negative since it favours the minority spin.", "The magnetic order is undecided, since the lowest states are too close to rank with confidence. One of them has opposed spins and no net moment, and the values are for another.", "This is the lowest state found from nine collinear starts. The list's distances and energies, per Ni, are from rougher runs with fewer k-points, on the structure relaxed from parallel spins. With the full k-points, and relaxed only where that promised a gain, the best other state (spins opposed in all of the pairs at 4.73 Å and all at 6.95 Å) lies 3.4 meV per Ni higher. The list leaves out further states, from +18.2 up.", "By our own fit to the orders' energies, the Ni–Ni pairs at 4.73 Å favour opposed spins, yet this order has them parallel. So a non-collinear order, which this search leaves out, is likely to be lower."]}}